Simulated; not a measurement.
{"formula": "CuMnGaS3", "space_group": "Cm", "property": "band gap and magnetic moments under pressure", "method": {"name": "r²SCAN, from cells of slightly less and more volume with the shape and atoms relaxed, at 0 K", "program": "dft", "known_error": "In our tests of r²SCAN on nine mostly stiff crystals without moments, the gap's dE/d ln V was on average 1.0 eV from the measured one and its dE/dP 7 meV per GPa, though a soft crystal's error per GPa can be many times that, and those tests say nothing of a magnet's slopes."}, "notes": ["The remaining notes are on the crystal's structure and ground state.", "r²SCAN can choose the wrong magnetic order, or give one to a crystal that really has none."], "caution": "The crystal's structure or ground state is in some doubt; see the notes after the results.", "values": {"gap_slope_with_pressure_meV_per_GPa": 55.1, "gap_slope_with_log_volume_eV": -4.14, "least_direct_gap_slope_with_log_volume_eV": -4.12, "log_moment_slope_with_log_volume": 0.17, "hydrostatic_bulk_modulus_GPa": 75.1}, "structure": {"cell": {"a": 12.643, "b": 3.772, "c": 5.437, "beta": 115.43}, "sites": [["Cu", "2a", 0, 0, 0], ["Mn", "2a", 0.3341, 0, 0.3293], ["Ga", "2a", 0.6611, 0, 0.6416], ["S", "2a", 0.1595, 0, 0.8954], ["S", "2a", 0.5026, 0, 0.2397], ["S", "2a", 0.8321, 0, 0.5958]], "relaxed_in": "r²SCAN", "starting_structure": "a calculated one, made by putting other elements into a structure from the Materials Project or the Crystallography Open Database and relaxing it with the learned potential PET-OMat"}, "ground_state": {"method": "r²SCAN", "program": "dft", "energy_above_hull_meV_per_atom": 23, "band_gap_eV": 1.22, "magnetic_order": "antiferromagnetic"}, "notes_on_the_results": {"notes": ["With 2% less and more volume (steps of 0.02 in ln V), and the shape and atoms relaxed, in the same magnetic order, the pressure changes by +1.57 and −1.44 GPa, which is a bulk modulus of 75.1 GPa. Each 1% of volume changes a by 0.32%, b by 0.38% and c by 0.29%, and the angles too.", "The r²SCAN gap changes by +82 meV when squeezed and by −84 meV when stretched, so dE/d ln V is −4.14 eV and dE/dP is 55.1 meV per GPa.", "The least direct gap changes by +81 meV when squeezed and by −84 meV when stretched, so its dE/d ln V is −4.12 eV and its dE/dP is 54.8 meV per GPa.", "The integral of the spin density's size, which is 0.80 μB per atom, changes by −0.35% when squeezed and by +0.33% when stretched, so d ln m/d ln V is 0.17.", "The remaining notes are on the crystal's structure and ground state.", "Without a U, the gap in r²SCAN of a compound with moments on an open d shell can be several times too narrow."]}, "run_times": {"this_property": ["r²SCAN relaxation in a fixed cell, 9 runs (12 atoms, 192 k-points, spin-polarised): from 26 s (1 step) to 69 s (5 steps) on 16 vCPUs (AMD EPYC), summing to 6.6 min.", "r²SCAN single point with band energies, 3 runs (12 atoms, 192 k-points, spin-polarised): from 30 s (bands at 94 k-points) to 35 s (bands at 76 k-points) on 16 vCPUs (AMD EPYC), summing to 97 s.", "Together these used 2.2 vCPU-hours."]}}